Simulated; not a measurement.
{"formula": "GaRuO4", "space_group": "P2_1/c", "property": "vacancy", "of": {"defect": "O vacancy", "site": ["O", "4e", 0.1587, 0.1931, 0.3536], "charge": 0}, "method": {"name": "r²SCAN supercell, relaxed in a fixed cell", "program": "dft", "known_error": "In 25 pure metals the vacancy's energy was 0.3 eV from the measured one on average and up to 1.1 eV off, and O's in twelve oxides 0.8 eV and up to 1.9; no alloy or metallic compound was checked, and of magnetic compounds only two oxides, whose O vacancies were 0.3 and 0.9 eV too high."}, "notes": ["It is in an antiferromagnetic supercell of 96 atoms that repeats every 10.6 Å.", "In the compound the chemical potential of O is at most its element's, and wherever it is lower, the vacancy costs less by as much.", "Only the neutral defect was calculated, though in a crystal with a gap a charged one may cost less.", "An element's sites are numbered in the order in which the structure lists them.", "The remaining notes are on the crystal's structure and ground state.", "r²SCAN can choose the wrong magnetic order, or give one to a crystal that really has none."], "caution": "The crystal's structure or ground state is in some doubt; see the notes after the results.", "values": {"formation_energy_with_its_atom_put_in_its_element_eV": 2.2, "the_same_with_no_atom_moved_eV": 3.51, "element_as": "O₂ molecules", "change_of_net_moment_muB": null}, "structure": {"cell": {"a": 5.458, "b": 4.537, "c": 5.451, "beta": 113.34}, "sites": [["Ga", "2a", 0, 0, 0], ["Ru", "2d", 0.5, 0, 0.5], ["O", "4e", 0.1587, 0.1931, 0.3536], ["O", "4e", 0.3501, 0.7016, 0.6594]], "relaxed_in": "r²SCAN", "starting_structure": "a calculated one from the Alexandria database"}, "ground_state": {"method": "r²SCAN", "program": "dft", "energy_above_hull_meV_per_atom": 5, "magnetic_order": "antiferromagnetic"}, "notes_on_the_results": {"notes": ["Of the sites that DFT relaxed, the cheapest is O1.", "Relaxing moves the nearest atoms: 1 Ru by 0.12 Å outwards; 2 Ga by 0.27 Å outwards.", "It has a net moment of 1.24 μB. This cell's electrons don't divide between the spins in whole numbers, as a lone defect's would, so its moment is unsure. The crystal's gap in r²SCAN is 0.47 eV, and the vacancy leaves 2.0 electrons in it, about 0.3 eV above the valence band (from 0.1 to 0.6 eV in this cell). In so small a cell, the vacancy's energy can lie 0.5 eV from a lone one's.", "A learned potential (PET-OMat) gave DFT its first guesses, and found no other low minimum by pushing the atoms around this vacancy. Also relaxed: O2, 0.96 eV higher (its largest move is Ga's 0.23 Å and its highest filled level lies about 0.3 eV above the valence band).", "The remaining notes are on the crystal's structure and ground state.", "Without a U, the gap in r²SCAN of a compound with moments on an open d shell can be several times too narrow.", "The ground state leaves out spin–orbit coupling, which is strong on Ru, and can change or remove the moments, and with them the order and any gap."]}, "run_times": {"this_property": ["The learned potential PET-OMat, relaxations of a supercell with a vacancy (95 atoms, 2 defect positions): 45 s on 16 vCPUs (Intel Xeon).", "r²SCAN relaxation in a fixed cell, 3 runs (16 k-points, spin-polarised): from 2.8 min (96 atoms, 5 steps) to 4.3 min (95 atoms, 6 steps) on 16 vCPUs (AMD EPYC), summing to 11 min.", "r²SCAN single point, 7 runs (spin-polarised): from 23 s (24 atoms, 168 k-points) to 6.1 min (95 atoms, 42 k-points) on 16 vCPUs (AMD EPYC), summing to 16 min.", "Together these used 7.3 vCPU-hours.", "Its runs, timed or not, include those on the perfect crystal, but not any shared ones behind its element's energy."]}}